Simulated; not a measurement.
{"material": "amorphous Si₈₀Ba₂₀ oxynitride with 68% N", "family": "silicate glasses and oxynitrides", "design": {"base": "Si", "second": "Ba", "second_percent": 20, "third": null, "third_percent": 0, "fourth": null, "fourth_percent": 0, "nitrogen": 68}, "nominal_atomic_percent": {"Ba": 8.54, "N": 38.98, "O": 18.34, "Si": 34.14}, "method": "One cell of this glass, which learned potentials quenched from the melt and DFT then relaxed. One cell's values scatter about the glass's. Springs kept the hot anions from pairing. So fast a quench leaves more disorder than a real glass has, and the composition may really crystallise or unmix. VASP then calculated the cells in r²SCAN+rVV10 at one k-point, without spin. A cell counts as relaxed if no force is over 0.15 eV/Å. A learned potential proposes how the ions follow a strain or a field, and directions in which it slides are pinned. That can leave one cell's modulus a fifth too high. The moduli are Voigt's averages, an upper bound. Neighbours are counted within 1.32 times the cation's usual distance to its three nearest anions, and their means are over the cations. The mean bond length averages each kind of bond's median. The formation energy is from the elements' crystals and molecules, whose runs had their own cutoff and k-meshes, with no correction. The electrons' responses are plain r²SCAN's. The spectrum is of independent electrons on a finer mesh, with the empty bands raised by HSE06's shift. Tauc's line is fitted where α is 30,000 to 200,000 per cm, and no gap is given where it ends well below the cells' lowest transitions. The index is at 633 nm, from ε∞ in a finite field, with that spectrum's dispersion.", "check_against_measurements": {"summary": "Against measurements on dense films and bulk glasses of oxides and oxynitrides, this method's mean error, and its root-mean-square error in a change, were: density 1% low and 5% (45 cases); Young's modulus 18% low and 21% (29 cases); index 1% high and 3% (34 cases); dielectric constant κ 3% low and 37% (76 cases); Tauc gap 13% low and 23% (31 cases, and 1 with no value). Over amorphous materials of all sorts, they were 1% high and 2% for 50 bond lengths, and 1% high and 13% for 53 coordination numbers. No formation energy or thermal conductivity was compared.", "properties": {"density": {"bar": "met", "least_change_taken_as_resolved": "12%"}, "Young's modulus": {"bar": "missed, with an error in a change of 21% (23% among films), against a bar of 11% and 64% for predicting no change", "least_change_taken_as_resolved": "26%"}, "refractive index": {"bar": "missed, with an error in a change of 4.1% among films, against a bar of 3.5% and 19% for predicting no change", "least_change_taken_as_resolved": "7%"}, "dielectric constant κ": {"bar": "missed, with an error in a change of 37% (45% among films), against a bar of 15% and 90% for predicting no change", "least_change_taken_as_resolved": "45%"}, "Tauc gap": {"bar": "missed, with an error in a change of 23%, against a bar of 9% and 39% for predicting no change", "least_change_taken_as_resolved": "26%"}, "mean bond length": {"bar": "missed, with an error in a change of 2.7% among films, against a bar of 2% and 22% for predicting no change", "least_change_taken_as_resolved": "4%"}, "mean coordination number": {"bar": "missed, with an error in a change of 13% (15% among films), against a bar of 10% and 69% for predicting no change", "least_change_taken_as_resolved": "17%"}}}, "atoms_in_the_cell": {"Ba": 9, "N": 40, "O": 19, "Si": 35}, "density_g_per_cm3": 3.591, "youngs_modulus_gpa": 118.594, "mean_coordination": 4.591, "mean_bond_length_angstrom": 2.081, "formation_energy_ev_per_atom": -1.733, "static_dielectric_constant": 9.382, "refractive_index": 1.887, "tauc_gap_ev": 4.51, "bulk_modulus_gpa": 81.842, "shear_modulus_gpa": 47.117, "electronic_dielectric_constant": 3.46, "hse06_gap_between_levels_at_gamma_ev": 3.696, "failures": [], "structure_from_the_learned_potential": {"cubic_cell_side_angstrom": 11.288, "positions_angstrom": {"Ba": [[6.065, 5.637, 8.634], [8.446, 0.945, 0.323], [3.836, 3.2, 0.786], [10.521, 3.778, 2.615], [10.293, 8.539, 9.492], [9.227, 7.309, 5.716], [2.932, 8.637, 9.467], [4.68, 5.279, 4.79], [10.184, 0.184, 8.014]], "N": [[8.382, 10.934, 4.637], [8.294, 4.463, 7.793], [5.666, 1.912, 10.695], [3.521, 1.19, 7.547], [3.631, 4.335, 7.51], [3.342, 0.198, 10.332], [5.524, 10.128, 0.115], [8.196, 1.852, 9.105], [3.811, 10.725, 5.018], [4.596, 7.895, 4.459], [5.06, 5.713, 1.969], [10.224, 3.952, 9.348], [2.471, 8.84, 6.29], [1.594, 10.667, 8.323], [0.8, 3.921, 7.273], [2.196, 9.393, 3.573], [0.091, 8.786, 7.052], [7.649, 8.302, 0.286], [7.136, 1.373, 2.824], [5.875, 2.664, 7.824], [9.665, 7.306, 1.242], [3.894, 8.359, 1.563], [8.644, 6.375, 9.793], [7.238, 7.404, 2.955], [8.646, 10.072, 2.307], [6.009, 9.918, 2.961], [7.48, 2.881, 5.373], [10.486, 8.925, 4.024], [1.659, 4.745, 9.54], [6.107, 0.417, 6.063], [7.119, 4.299, 3.084], [6.092, 0.098, 9.094], [3.703, 11.147, 1.99], [0.84, 7.343, 10.768], [1.037, 7.65, 2.233], [9.723, 4.629, 5.416], [1.598, 1.386, 0.82], [0.157, 2.58, 4.827], [5.143, 7.267, 10.743], [1.071, 1.925, 9.411]], "O": [[6.844, 8.942, 5.294], [4.736, 2.622, 5.671], [6.496, 8.728, 9.145], [1.811, 9.838, 0.736], [4.877, 9.882, 7.373], [7.02, 5.605, 5.864], [0.475, 5.357, 0.865], [10.751, 0.322, 3.497], [0.734, 11.219, 5.787], [10.72, 0.084, 10.566], [1.995, 6.495, 7.36], [10.394, 6.445, 7.854], [1.981, 1.023, 3.736], [7.725, 10.059, 7.33], [10.473, 2.413, 0.441], [7.616, 5.575, 0.872], [3.027, 5.878, 0.287], [0.956, 7.117, 4.935], [9.939, 2.471, 7.121]], "Si": [[1.518, 5.78, 10.873], [8.152, 4.439, 6.029], [0.539, 3.514, 8.965], [6.1, 8.418, 3.899], [6.31, 10.024, 8.216], [8.342, 8.396, 1.874], [1.219, 7.645, 6.495], [2.519, 0.06, 0.632], [4.849, 9.87, 1.676], [0.68, 8.293, 3.787], [2.084, 4.915, 7.803], [9.062, 3.074, 8.417], [0.269, 1.418, 11.055], [4.196, 2.797, 7.281], [9.509, 5.439, 8.709], [0.55, 1.032, 4.543], [7.255, 2.801, 3.655], [1.272, 10.023, 6.821], [6.174, 8.582, 10.776], [4.444, 11.274, 6.518], [3.46, 9.001, 4.931], [0.05, 7.019, 0.989], [6.253, 2.113, 6.212], [4.355, 6.772, 0.865], [6.725, 5.708, 2.245], [9.744, 10.345, 3.675], [8.416, 6.728, 0.068], [5.088, 0.292, 10.467], [2.282, 8.763, 1.893], [2.955, 11.072, 3.579], [2.355, 0.757, 8.877], [7.368, 11.025, 3.147], [10.845, 3.496, 6.074], [7.281, 10.451, 5.782], [6.518, 1.782, 9.174]]}}, "structure_relaxed_by_dft": {"cubic_cell_side_angstrom": 11.255, "positions_angstrom": {"Ba": [[6.06, 5.66, 8.537], [8.375, 0.912, 0.304], [3.792, 3.18, 0.77], [10.377, 3.747, 2.568], [10.264, 8.574, 9.513], [9.177, 7.339, 5.72], [2.914, 8.627, 9.444], [4.63, 5.232, 4.742], [10.125, 0.2, 7.95]], "N": [[8.37, 10.902, 4.626], [8.28, 4.481, 7.751], [5.642, 1.916, 10.654], [3.51, 1.212, 7.532], [3.647, 4.361, 7.467], [3.323, 0.216, 10.31], [5.498, 10.082, 0.106], [8.18, 1.858, 9.059], [3.802, 10.692, 5.011], [4.586, 7.852, 4.471], [5.059, 5.652, 1.974], [10.198, 3.969, 9.322], [2.443, 8.816, 6.285], [1.591, 10.65, 8.308], [0.815, 3.925, 7.253], [2.193, 9.359, 3.567], [0.063, 8.792, 7.05], [7.64, 8.28, 0.277], [7.122, 1.36, 2.805], [5.867, 2.682, 7.795], [9.647, 7.269, 1.23], [3.897, 8.309, 1.574], [8.624, 6.391, 9.734], [7.217, 7.366, 2.94], [8.629, 10.044, 2.287], [5.99, 9.874, 2.959], [7.487, 2.866, 5.358], [10.456, 8.902, 4.015], [1.69, 4.703, 9.523], [6.098, 0.418, 6.058], [7.155, 4.288, 3.093], [6.099, 0.1, 9.078], [3.684, 11.108, 1.984], [0.841, 7.292, 10.746], [1.035, 7.598, 2.251], [9.698, 4.655, 5.384], [1.524, 1.338, 0.845], [0.166, 2.619, 4.782], [5.148, 7.21, 10.715], [1.037, 1.911, 9.398]], "O": [[6.826, 8.91, 5.291], [4.736, 2.617, 5.633], [6.46, 8.683, 9.104], [1.809, 9.775, 0.726], [4.853, 9.852, 7.36], [6.977, 5.605, 5.825], [0.484, 5.293, 0.872], [10.721, 0.343, 3.477], [0.715, 11.219, 5.779], [10.653, 0.036, 10.521], [1.993, 6.506, 7.403], [10.412, 6.443, 7.819], [1.992, 1.035, 3.736], [7.72, 10.021, 7.316], [10.376, 2.376, 0.407], [7.61, 5.536, 0.854], [3.028, 5.845, 0.315], [0.933, 7.085, 4.957], [9.923, 2.494, 7.088]], "Si": [[1.53, 5.738, 10.849], [8.128, 4.449, 5.986], [0.534, 3.504, 8.945], [6.084, 8.371, 3.894], [6.293, 9.994, 8.19], [8.33, 8.363, 1.87], [1.185, 7.626, 6.519], [2.492, 0.046, 0.638], [4.832, 9.829, 1.676], [0.683, 8.262, 3.794], [2.097, 4.912, 7.795], [9.039, 3.093, 8.388], [0.229, 1.38, 11.016], [4.189, 2.809, 7.247], [9.502, 5.45, 8.67], [0.549, 1.058, 4.522], [7.23, 2.78, 3.649], [1.258, 10.014, 6.807], [6.16, 8.54, 10.742], [4.428, 0.002, 6.505], [3.456, 8.967, 4.945], [0.061, 6.963, 1.001], [6.255, 2.113, 6.197], [4.363, 6.727, 0.875], [6.73, 5.677, 2.24], [9.725, 10.32, 3.646], [8.396, 6.702, 0.051], [5.069, 0.289, 10.438], [2.281, 8.703, 1.891], [2.949, 11.036, 3.572], [2.338, 0.775, 8.858], [7.346, 10.975, 3.137], [10.829, 3.527, 6.041], [7.267, 10.423, 5.766], [6.505, 1.793, 9.137]]}}, "run_times": ["melt and quench on the learned potential PET-MAD-S 1.6 (with VASP's single points, to correct its pressure), 6 runs (101 to 103 atoms): 7,009 to 13,855 s each on 4 vCPUs (AMD EPYC).", "r²SCAN+rVV10 relaxation in VASP, 6 runs (101 to 103 atoms): 303 to 1,878 s each on 16 vCPUs (AMD EPYC, Intel Xeon).", "r²SCAN response to a field in VASP, 4 runs (101 to 103 atoms): 1,448 to 1,922 s each on 16 vCPUs (AMD EPYC).", "r²SCAN+rVV10 force constants in VASP, 4 runs (101 to 103 atoms): 440 to 975 s each on 16 vCPUs (AMD EPYC, Intel Xeon).", "r²SCAN+rVV10 elastic constants in VASP, 6 runs (101 to 103 atoms): 697 to 2,012 s each on 16 vCPUs (AMD EPYC, Intel Xeon).", "HSE06 levels in VASP, 4 runs (101 to 103 atoms): 208 to 264 s each on 16 vCPUs (AMD EPYC, Intel Xeon).", "r²SCAN optical spectrum in VASP, 4 runs (101 to 103 atoms): 630 to 1,021 s each on 16 vCPUs (AMD EPYC)."]}